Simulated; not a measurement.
{"formula": "CaAl2Si6O16·5H2O", "space_group": "P2_1", "property": "refractive index and optical absorption", "method": {"name": "r²SCAN by independent particles, moved to HSE06's gap, without excitons, local fields, phonons or spin–orbit coupling", "program": "dft", "known_error": "In our tests on 54 crystals with direct gaps over 1.2 eV, it missed the refractive index measured below the gap by 3% on average, while Abbe numbers were about a quarter too high, and absorption near the edge was often only half the measured."}, "notes": ["The onsets share the error of HSE06's gap. In our tests on 19 crystals other than halides to which it gave over 6 eV, HSE06 missed the measured gap, mostly an edge of absorption, by 0.65 eV on average, and was usually too narrow.", "The remaining notes are on the crystal's structure and ground state.", "The gap in r²SCAN is typically 20 to 30% too narrow, by our tests."], "values": {"refractive_index_at_long_wavelengths": 1.49, "electronic_permittivity": 2.22, "refractive_index_at_589_nm": 1.5, "birefringence_at_long_wavelengths": 0.009, "birefringence_at_589_nm": 0.009, "abbe_number": 84, "onset_of_direct_absorption_at_1_per_μm_eV": 7.73, "onset_above_band_gap_eV": 0.64, "onset_of_direct_absorption_at_10_per_μm_eV": 8.87, "direct_absorption_at_589_nm_per_μm": 0, "efficiency_of_an_ideal_solar_cell_0.5_μm_thick_by_direct_absorption_percent": 0.0}, "measured": ["Measured: refractive index 1.498 (goosecreekite, at 589 nm)."], "structure": {"cell": {"a": 7.271, "b": 17.4, "c": 7.451, "beta": 105.41}, "sites": [["Ca", "2a", 0.1952, 0.0003, 0.1492], ["Al", "2a", 0.2587, 0.8751, 0.5638], ["Al", "2a", 0.407, 0.644, 0.7568], ["H", "2a", -0.0064, 0.6409, 0.703], ["H", "2a", 0.0143, 0.5823, 0.1941], ["H", "2a", 0.0689, 0.0075, 0.7424], ["H", "2a", 0.0373, 0.85, 0.9756], ["H", "2a", 0.1979, 0.1616, 0.2472], ["H", "2a", 0.1699, 0.8355, 0.1768], ["H", "2a", 0.2144, 0.4404, 0.8687], ["H", "2a", 0.2148, 0.5282, 0.8921], ["H", "2a", 0.4239, 0.9195, 0.9349], ["H", "2a", 0.4649, 0.0054, 0.9183], ["Si", "2a", 0.1328, 0.7135, 0.4001], ["Si", "2a", 0.1715, 0.3854, 0.4071], ["Si", "2a", 0.2833, 0.2688, 0.7383], ["Si", "2a", 0.3734, 0.3006, 0.159], ["Si", "2a", 0.3973, 0.6417, 0.1864], ["Si", "2a", 0.4805, 0.5132, 0.4812], ["O", "2a", 0.0498, 0.9018, 0.6192], ["O", "2a", 0.0874, 0.0448, 0.8425], ["O", "2a", 0.0983, 0.2144, 0.6739], ["O", "2a", 0.103, 0.1214, 0.24], ["O", "2a", 0.1307, 0.4844, 0.852], ["O", "2a", 0.1499, 0.8684, 0.0667], ["O", "2a", 0.1947, 0.3345, 0.2302], ["O", "2a", 0.1941, 0.6735, 0.6016], ["O", "2a", 0.2011, 0.6609, 0.2455], ["O", "2a", 0.2132, 0.7997, 0.403], ["O", "2a", 0.2756, 0.3377, 0.5926], ["O", "2a", 0.2805, 0.4669, 0.4137], ["O", "2a", 0.2961, 0.3112, 0.9341], ["O", "2a", 0.3391, 0.9552, 0.4619], ["O", "2a", 0.3589, 0.6217, 0.9696], ["O", "2a", 0.4092, 0.2116, 0.2125], ["O", "2a", 0.4379, 0.8513, 0.7625], ["O", "2a", 0.468, 0.216, 0.7534], ["O", "2a", 0.443, 0.9675, 0.0056], ["O", "2a", 0.4938, 0.566, 0.3032], ["O", "2a", 0.495, 0.5637, 0.6651]], "relaxed_in": "r²SCAN", "starting_structure": "a measured one from the Crystallography Open Database"}, "ground_state": {"method": "r²SCAN", "program": "dft", "energy_above_hull_meV_per_atom": 6, "magnetic_order": "none"}, "notes_on_the_results": {"notes": ["Every transition is moved up by 1.18 eV, which makes the least direct gap 7.12 eV, as in HSE06. The band gap in HSE06 is 7.09 eV, and without phonons nothing is absorbed between the two.", "The transition across r²SCAN's least direct gap, at Γ, is weak: its Kane energy 2|p|²/m is 0.02 eV, as a mean over polarisations. The first transition at that point whose mean Kane energy is 1 eV or more lies 1.55 eV higher.", "Direct absorption that is under 1 per μm, but can still matter in a thick piece, begins at the least direct gap of 7.12 eV.", "Some polarisation reaches 1 per μm at 7.61 eV, and at 7.87 eV all of them do, a spread of 0.26 eV. The first polarisation lies at 33° from a and the last along b, 90° apart.", "Up to 14 eV, the mean ε₂, smoothed by 0.1 eV, has a peak of 2.3 at 11.9 eV."]}, "run_times": {"this_property": ["HSE06 single point with band energies (80 atoms, 10 k-points, bands at 6 k-points): 62 s on 32 vCPUs (AMD EPYC).", "r²SCAN single point with independent-particle optics (80 atoms, 20 k-points, 408 bands, k·p interpolation between the k-points): 2.1 min on 16 vCPUs (AMD EPYC).", "r²SCAN single point with independent-particle optics (80 atoms, 20 k-points, 1 k-point for the optics, 158 empty bands): 76 s on 16 vCPUs (AMD EPYC).", "Together these used 87 vCPU-minutes."]}}